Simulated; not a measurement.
{"fragment": "Mo(cyclo[CCHCHCHCH])CpCl2", "formula": "MoC10H9Cl2", "abbreviations": {"Cp": "cyclopentadienyl, C5H5"}, "face": "Mo(110)", "about": "Part of a network of reactions for the thermal atomic layer deposition of Mo on itself. The slab was cut from the crystal at rev-vdW-DF2's lattice (a = 3.149 Å), and is 6.7 Å thick, with its lowest 50% of atoms held. In rev-vdW-DF2's tests of this slab with Cl, CO and an adatom, a finer k-mesh than the energies' moved an energy of adsorption by up to 0.03 eV (1.5%), a wider cell (where the site was the same) by 0.02 eV (0.8%), and more held layers by 0.02 eV (0.9%), where the percentages are of those energies' mean size. ", "method": "Plane-wave PAW DFT. rev-vdW-DF2 made the structures and vibrations, from starts that learned potentials proposed, and r²SCAN+rVV10, optB88-vdW and RPBE are single points on those structures. optB88-vdW is close kin to rev-vdW-DF2, so their agreement shows little, and RPBE has no dispersion, so it binds large fragments too weakly. A star marks what is adsorbed. Each fragment is alone in its cell on a clean face, where a film that grows is crowded and rough. Energies are electronic, with no zero-point energy unless they say so. The slab is Mo100, with its lowest 50 atoms held, in a cell of 1.75 nm² by 22.5 Å, with a dipole correction. Its k-mesh is 2×2 shifted for structures and 3×3 for energies, which are extrapolated from a Gaussian smearing of 0.2 eV. Each energy had a search for lower electronic states. rev-vdW-DF2's also tested for a magnet, and the other methods have spin only where it found one. Free molecules and solids were relaxed in rev-vdW-DF2 too, in cells and meshes of their own, and each method has one cutoff for them and the slab. Atoms count as bonded within 1.22 times the sum of their covalent radii plus 0.1 Å, and hollows of different stacking aren't told apart. Wavenumbers are with the slab held still, so by the reduced mass the stretch of a bond to one of its atoms is too low, by up to about half where that atom is much the lighter.", "search": "The learned potential PET-MAD relaxed 112 starts, which were made by docking it at random sites. It then tried 96 changes to the lowest. Another learned potential relaxed 144 more starts. DFT relaxed 5 of the proposed structures. Its state came from none of those searches' starts, but from a second search or a saddle's descent.", "known_errors": ["Against 9 binding energies of H, O and small molecules on Ru, Rh and Ir, derived from measurements, the mean absolute error was 0.33 eV (29% of the mean size) in rev-vdW-DF2, 0.49 (43%) in r²SCAN+rVV10, 0.33 (29%) in optB88-vdW and 0.29 (25%) in RPBE. In rev-vdW-DF2, all of them were too strong. RPBE's error is mostly that of NH₃ and two alkanes, which it binds too weakly or not at all. In rev-vdW-DF2, 7 differences between them of over 0.2 eV (0.61 on average) were 25% off, and 100% had the right sign. So rev-vdW-DF2 missed our pass mark (0.2 eV and 25%, with differences under 50% off and 85% right in sign). Trends between faces are barely tested. No measured case had a halogen, a precursor or a large ligand, or was on Mo or a compound.", "In all 26 whole reactions that were checked against tabulated enthalpies (of metal halides, carbonyls and RuO₄), all four methods put the way from the gaseous precursor to the film too far uphill, by a mean 1.6 to 1.9 eV a molecule (47% to 57% of the mean size). Their spread doesn't show this error, and how it's shared among the steps is unknown.", "A random 75 early fragments were searched again, about three times as hard and from another seed. In rev-vdW-DF2 that found a state over 0.1 eV lower (3% of a mean formation energy) in 6 of them, by at most 0.8 eV. The larger ones among them had had about 50 to 65 starts on PET-MAD, where later ones have 112."], "first_starts_that_became_something_else_on_PET-MAD": {"Mo(cyclo[CCHCHCHCH])CpCl* + Cl*": 36, "Mo(cyclo[CCHCHCHCH])(Cp)* + 2 Cl*": 29, "Mo(cyclo[CCCHCHCH])CpCl* + Cl* + H*": 5, "Mo(cyclo[CCCHCHCH])(Cp)* + 2 Cl* + H*": 4, "others": 15}, "formation_energy_eV": {"reaction": "Mo(solid) + 10 CH4(g) + 2 HCl(g) → Mo(cyclo[CCHCHCHCH])CpCl2* + 16.5 H2(g)", "rev-vdW-DF2": 4.41, "r²SCAN+rVV10": 5.32, "optB88-vdW": 4.48, "RPBE": 9.09, "range": "4.68 eV, 80% of their mean size (0.91 eV without RPBE)", "signs": "agree"}, "in_rev-vdW-DF2": {"bonded": "Mo to 4 Mo; C to 3 Mo; C to 1 Mo (×5); C to 2 Mo (×4); Cl to 1 Mo (×2)", "bonds_to_the_slab_Å": {"Mo1–Mo(s)": [2.41, 2.66, 3.0, 3.05], "C2–Mo(s)": [2.44, 2.55, 2.57], "C4–Mo(s)": [2.2], "C6–Mo(s)": [2.33], "C8–Mo(s)": [2.6, 2.63], "C10–Mo(s)": [2.19], "C12–Mo(s)": [2.33, 2.49], "C13–Mo(s)": [2.34, 2.53], "C15–Mo(s)": [2.32], "C17–Mo(s)": [2.32], "C19–Mo(s)": [2.34, 2.52], "Cl21–Mo(s)": [2.55], "Cl22–Mo(s)": [2.55]}, "own_bonds_Å": {"Mo1–C4": 2.46, "C2–C4": 1.51, "C4–C6": 1.49, "C6–C8": 1.44, "C2–C10": 1.47, "C8–C10": 1.45, "Mo1–C12": 2.34, "C12–C13": 1.46, "C13–C15": 1.44, "C15–C17": 1.43, "C12–C19": 1.46, "C17–C19": 1.44, "Mo1–Cl21": 2.42, "Mo1–Cl22": 2.42}, "bader_charge_e": -2.33, "bader_charges_e": {"Mo1": 0.81, "C2": -0.31, "C4": -0.32, "C6": -0.2, "C8": -0.17, "C10": -0.2, "C12": -0.41, "C13": -0.24, "C15": -0.14, "C17": -0.14, "C19": -0.24, "Cl21": -0.59, "Cl22": -0.6}, "work_function_eV": {"clean": 4.84, "with_it": 4.19}, "d_band_centre_of_the_bonded_atoms_when_clean_eV": -0.2, "largest_move_of_a_slab_atom_Å": 0.41, "wavenumbers_cm-1": "73 83 108 128 138 154 164 168 173 182 187 205 209 214 265 266 287 309 310 314 355 509 556 568 570 629 694 738 754 770 786 798 817 830 857 881 891 894 905 942 953 967 982 987 1022 1023 1049 1089 1114 1161 1234 1243 1267 1291 1312 1326 1350 2738 2822 2829 2841 3076 3088 3096 3109 3121", "poses_and_their_eV_above_it_on_the_structures_mesh": [["Mo to 4 Mo; C to 3 Mo; C to 1 Mo (×5); C to 2 Mo (×4); Cl to 1 Mo (×2)", 0.0], ["Mo to 4 Mo; C to 3 Mo; C to 1 Mo (×7); C to 2 Mo (×2); Cl to 1 Mo (×2)", 0.09], ["Mo to 4 Mo; C to 2 Mo (×3); C to 1 Mo (×6); C to 3 Mo; Cl to 2 Mo (×2)", 0.44], ["Mo to 4 Mo; C to 2 Mo (×3); C to 1 Mo (×7); Cl to 1 Mo (×2)", 0.47]], "structure_Å": "Mo1 0.00 0.00 2.00; C2 1.35 3.37 1.96; H3 0.40 3.85 2.28; C4 1.54 1.90 2.26; H5 1.01 1.58 3.20; C6 3.03 1.74 2.29; H7 3.50 0.88 2.77; C8 3.63 3.05 2.31; H9 4.65 3.24 2.67; C10 2.61 4.07 2.26; H11 2.68 5.02 2.77; C12 -1.39 -1.88 1.98; C13 -0.98 -3.27 2.17; H14 0.08 -3.61 2.24; C15 -2.09 -4.08 2.59; H16 -2.03 -5.11 2.94; C17 -3.25 -3.25 2.59; H18 -4.24 -3.52 2.93; C19 -2.83 -1.94 2.16; H20 -3.49 -1.04 2.23; Cl21 1.90 -1.37 2.59; Cl22 -1.84 1.45 2.62; Mo(s) -0.75 -0.98 -0.06; Mo(s) -1.71 1.64 0.09; Mo(s) 2.05 -1.04 0.07; Mo(s) 1.06 1.57 0.14; Mo(s) 0.13 4.20 0.01; Mo(s) 2.89 4.18 0.10; Mo(s) 3.84 1.63 0.11; Mo(s) -2.50 -3.45 0.40; Mo(s) 0.23 -3.63 -0.03; Mo(s) -3.58 -0.93 -0.02"}, "doubts": ["Some of these results are doubtful; see the notes after them."], "notes_on_the_results": {"doubts": ["It has a ring that lies on the slab, and holds its Mo by only one carbon, so it's well on the way to splitting.", "In DFT 1 of its 5 starts didn't stay whole, and the lowest of those became Mo(cyclo[CCHCHCHCH])Cl2* + (Cp)*, so this minimum may be a high and short-lived one, whose energy is no guide to how strongly the face binds it."]}, "run_times": ["a search for a fragment's poses with the learned potential PET-MAD (122 atoms): 2,305 s on 16 vCPUs (AMD EPYC).", "relaxations with a learned potential, and not DFT (122 atoms): 37 s on one shared H100.", "rev-vdW-DF2 relaxation of a slab, 6 runs (100 to 122 atoms): 112 to 673 s each on 16 vCPUs (AMD EPYC).", "rev-vdW-DF2 single point on a slab, with a search for lower electronic states, 4 runs (100 to 122 atoms): 68 to 989 s each on 16 vCPUs (AMD EPYC).", "r²SCAN+rVV10 single point on a slab, with a search for lower electronic states, 2 runs (100 to 122 atoms): 263 to 467 s each on 16 vCPUs (AMD EPYC).", "optB88-vdW single point on a slab, with a search for lower electronic states, 2 runs (100 to 122 atoms): 147 to 161 s each on 16 vCPUs (AMD EPYC).", "RPBE single point on a slab, with a search for lower electronic states, 2 runs (100 to 122 atoms): 85 to 109 s each on 16 vCPUs (AMD EPYC).", "rev-vdW-DF2 force constants of an adsorbate by finite differences in the DFT code, 4 runs (122 atoms): 1,082 to 1,237 s each on 16 vCPUs (AMD EPYC)."]}